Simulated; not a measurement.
{"formula": "TiOCl", "space_group": "Pmmn", "property": "relaxed structure and ground state", "method": {"name": "rev-vdW-DF2", "program": "VASP 6.6.1", "in_general": "The crystal is relaxed with density functional theory in VASP, a plane-wave PAW code, using rev-vdW-DF2, a nonlocal van der Waals functional, with spin. DFT starts from a learned potential's guess (PET-MAD or PET-OMat) where that lies near the starting structure, and from the starting structure too where the guess goes far. A few collinear magnetic orders are tried wherever a moment survives, and the relaxation keeps the starting symmetry unless such an order lowers it. All this is at 0 K, for perfectly ordered crystals, without zero-point energy, spin–orbit coupling or a Hubbard U. VASP gives the energies, forces and stresses, and our own optimiser moves the atoms and the cell, with the stress corrected for the finite cutoff."}, "structure": {"origin_choice": 2, "cell": {"a": 3.237, "b": 3.997, "c": 7.508}, "sites": [["Ti", "2a", 0.25, 0.25, 0.092], ["O", "2b", 0.25, 0.75, 0.0798], ["Cl", "2b", 0.25, 0.75, 0.6697]], "relaxed_in": "rev-vdW-DF2", "starting_structure": "a measured one from the Crystallography Open Database", "before_relaxation": {"space_group": "Pmmn", "origin_choice": 2, "cell": {"a": 3.361, "b": 3.786, "c": 8.045}, "sites": [["Ti", "2a", 0.25, 0.25, 0.1193], ["O", "2b", 0.25, 0.75, 0.0554], ["Cl", "2b", 0.25, 0.75, 0.668]]}}, "values": {"volume_Å3_per_atom": 16.19, "density_g_per_cm3": 3.4, "formation_energy_eV_per_atom": -2.505, "band_gap_eV": 0.0, "magnetic_order": "none"}, "measured": ["Measured at an unlisted temperature: a = 3.361 Å, b = 3.786 Å and c = 8.045 Å (Zhurnal Neorganicheskoi Khimii 35, 1945, 1990; COD 1534961). The relaxed volume is 5.1% smaller. In the measured cell, the relaxed fractional coordinates put every atom within 0.22 Å of its measured place."], "notes_on_the_results": {"notes": ["Relaxed TiOCl: space group Pmmn, 6 atoms in the primitive cell, 16.19 Å³ per atom, 3.40 g/cm³", "Neighbours: Ti has 4 O (2 at 2.00 and 2 at 2.07 Å) and 2 Cl at 2.41 Å [TiO₄Cl₂ octahedron, angles 84 to 103°]. O has 4 Ti (2 at 2.00 and 2 at 2.07 Å). Cl has 2 Ti at 2.41 Å (84° apart). The shortest Ti–Ti distance is 2.92 Å.", "The strongest bonds, judged by their lengths, form layers, and the shortest contact between those is Cl–Cl at 3.62 Å.", "DFT ends in this structure both from the starting structure and from a learned potential's guess.", "Formation energy: −2.505 eV per atom, from ω-Ti (space group P6/mmm; rev-vdW-DF2 puts this form 11 meV per atom lower than hcp Ti), O₂ molecules and Cl₂ molecules.", "Magnetism: no moments.", "This is the lowest state found from eight collinear starts. On the structure relaxed from parallel spins, rougher runs with fewer k-points give the states these energies in meV per Ti, by the share of Ti–Ti pairs that are opposed: no moments, 0; all at 6.64 Å (0.2 μB on Ti), +0.9.", "Band gap (rev-vdW-DF2): none, so it is a metal. The density of states at the Fermi level, averaged over about 0.1 eV, is 0.56 per eV per atom."]}, "run_times": {"this_calculation": ["VASP, rev-vdW-DF2 single point, 11 runs (light settings): from 25 s (6 atoms, 128 k-points) to 2.0 min (12 atoms, 72 k-points, spin-polarised) on 16 vCPUs, summing to 14 min.", "The learned potential PET-OMat, finite-difference Hessian to precondition DFT's relaxation, 7 runs: from 9 s to 16 s (both of those: 6 atoms) on 4 vCPUs (Intel Xeon), summing to 89 s.", "VASP, rev-vdW-DF2 relaxation, 7 runs: from 91 s (6 atoms, 80 k-points, 3 steps) to 19 min (12 atoms, 120 k-points, spin-polarised, 6 steps) on 16 vCPUs, summing to 58 min.", "VASP, rev-vdW-DF2 single point with band energies (6 atoms, 448 k-points, bands at 225 k-points): 82 s on 16 vCPUs (Intel Xeon).", "Together these used 20 vCPU-hours."]}}